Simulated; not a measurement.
{"formula": "CaMg2ZnF8", "space_group": "Cmmm", "property": "band gap under pressure", "method": {"name": "r²SCAN, from cells of slightly less and more volume with the shape and atoms relaxed, at 0 K", "program": "dft", "known_error": "In our tests of r²SCAN on nine mostly stiff crystals without moments, the gap's dE/d ln V was on average 1.0 eV from the measured one and its dE/dP 7 meV per GPa, though a soft crystal's error per GPa can be many times that."}, "notes": ["The remaining notes are on the crystal's structure and ground state.", "The gap of a halide in r²SCAN is typically 25 to 35% too narrow, by our tests."], "caution": "Some of these results are doubtful; see the notes after them.", "values": {"gap_slope_with_pressure_meV_per_GPa": null, "gap_slope_with_log_volume_eV": null, "least_direct_gap_slope_with_log_volume_eV": -3.34, "hydrostatic_bulk_modulus_GPa": 96.8}, "structure": {"cell": {"a": 6.734, "b": 6.839, "c": 6.356}, "sites": [["Ca", "2a", 0, 0, 0], ["Mg", "4l", 0, 0.5, 0.2587], ["Zn", "2d", 0, 0, 0.5], ["F", "4i", 0, 0.3228, 0], ["F", "4j", 0, 0.3052, 0.5], ["F", "8o", 0.2081, 0, 0.2709]], "relaxed_in": "r²SCAN", "starting_structure": "a calculated one from the Alexandria database"}, "ground_state": {"method": "r²SCAN", "program": "dft", "energy_above_hull_meV_per_atom": 46, "band_gap_eV": 6.48, "magnetic_order": "none"}, "notes_on_the_results": {"notes": ["With 2% less and more volume (steps of 0.02 in ln V), and the shape and atoms relaxed, the pressure changes by +2.03 and −1.84 GPa, which is a bulk modulus of 96.8 GPa. Each 1% of volume changes a by 0.33%, b by 0.40% and c by 0.27%.", "The r²SCAN gap changes by +49 meV when squeezed and by −65 meV when stretched. Those make no single slope, as the top of the valence bands moves to another k-point when stretched. The squeezed side alone gives a dE/d ln V of −2.47 eV and the stretched side −3.26, and neither counts as a result.", "The least direct gap changes by +66 meV when squeezed and by −67 meV when stretched, so its dE/d ln V is −3.34 eV and its dE/dP is 34.5 meV per GPa."]}, "run_times": {"this_property": ["r²SCAN relaxation in a fixed cell, 6 runs (12 atoms, 256 k-points): from 7 s (1 step) to 11 s (4 steps) on 16 vCPUs (AMD EPYC), summing to 57 s.", "r²SCAN single point with band energies, 3 runs (12 atoms, 72 k-points): from 9 s (bands at 46 k-points) to 11 s (bands at 55 k-points) on 4 vCPUs (AMD EPYC), summing to 29 s.", "Together these used 17 vCPU-minutes."]}}